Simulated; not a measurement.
{"formula": "Be2C", "space_group": "Fm-3m", "property": "relaxed structure and ground state", "method": {"name": "B3LYP", "program": "dft", "in_general": "The crystal is relaxed with density functional theory in a plane-wave PAW code, using B3LYP, a hybrid functional that was fitted to molecules, with a fifth of exact exchange, with spin. DFT starts from a learned potential's guess (PET-MAD or PET-OMat) where that lies near the starting structure, and from the starting structure too where the guess goes far. A few collinear magnetic orders are tried wherever a moment survives, and the relaxation keeps the starting symmetry unless such an order lowers it. All this is at 0 K, for perfectly ordered crystals, without zero-point energy, spin–orbit coupling, a Hubbard U or long-range dispersion forces. Here r²SCAN relaxes each crystal first and searches its magnetic orders. B3LYP then relaxes it again on a coarser k-mesh, and its energy is corrected to the usual mesh by the change that r²SCAN shows between the two. In HSE06, where we tested it, that leaves an error of about 2 meV per atom in an insulator, and up to 20 in a metal. Where both functionals give a crystal no moments and a gap of over 0.15 eV, and r²SCAN shows that the coarser mesh displaces its structure, that is corrected in the same way."}, "structure": {"cell": {"a": 4.318}, "sites": [["Be", "8c", 0.25, 0.25, 0.25], ["C", "4a", 0, 0, 0]], "relaxed_in": "B3LYP", "starting_structure": "a measured one from the Crystallography Open Database", "before_relaxation": {"space_group": "Fm-3m", "cell": {"a": 4.33}, "sites": [["Be", "8c", 0.25, 0.25, 0.25], ["C", "4a", 0, 0, 0]]}}, "values": {"volume_Å3_per_atom": 6.71, "density_g_per_cm3": 2.48, "formation_energy_eV_per_atom": -0.372, "band_gap_eV": 2.74, "least_direct_gap_eV": 5.61, "magnetic_order": "none"}, "measured": ["Measured at an unlisted temperature: a = 4.330 Å (Wyckoff, Crystal Structures, volume 1, 1963; COD 9009053). The relaxed volume is 0.8% smaller."], "notes_on_the_results": {"notes": ["Relaxed Be₂C: space group Fm-3m, 3 atoms in the primitive cell, 6.71 Å³ per atom, 2.48 g/cm³", "Neighbours: Be has 4 C at 1.87 Å [BeC₄ tetrahedron]. C has 8 Be at 1.87 Å [CBe₈ cube]. The shortest Be–Be distance is 2.16 Å.", "Formation energy: −0.372 eV per atom, from hcp Be (space group P6_3/mmc) and graphite (space group P6_3/mmc).", "Magnetism: no moments.", "r²SCAN had relaxed the crystal to 6.72 Å³ per atom.", "Band gap (B3LYP): 2.74 eV, indirect, from Γ to X. The least direct gap is 5.61 eV, at Γ. On this structure r²SCAN's gap is 1.53 eV, and its least direct gap is 4.65 eV."]}, "run_times": {"this_calculation": ["r²SCAN single point, 4 runs (3 atoms): from 1 s (432 k-points, spin-polarised) to 1 s (6×6×6 k-mesh) on 4 vCPUs, summing to 4 s.", "r²SCAN relaxation (3 atoms, 432 k-points, 4 steps): 2 s on 4 vCPUs (AMD EPYC).", "B3LYP relaxation (3 atoms, 6×6×6 k-mesh, 4 steps): 10 s on 16 vCPUs (AMD EPYC).", "r²SCAN single point with band energies, 4 runs (3 atoms, 432 k-points): from 1 s (bands at 108 k-points) to 1 s (bands at 11 k-points) on 4 vCPUs, summing to 4 s.", "B3LYP single point with band energies (3 atoms, 432 k-points, bands at 1 k-point): 3 s on 16 vCPUs (AMD EPYC).", "Together these used 4.1 vCPU-minutes."]}}